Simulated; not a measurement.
{"formula": "Cs4Au6S5", "space_group": "P31m", "property": "lattice thermal conductivity", "of": {"temperature_K": 300}, "method": {"name": "the phonons' Boltzmann equation with three-phonon, four-phonon and isotope scattering, and wave-like tunnelling between branches, on forces from r²SCAN+rVV10", "program": "The DFT code, phono3py 4.13 and FourPhonon 1.3, with our own scripts for the force constants", "known_error": "In our test of r²SCAN near 300 K on 44 crystals that are bonded in three dimensions, it lay typically 13% above single crystals' measured values and 50% above polycrystals', and one in ten was off by a factor of 2."}, "notes": ["The conductivity is a mean over directions, for the perfect lattice as it is at 0 K, whether or not that survives to this temperature.", "The force constants were fitted to the forces in 92 randomly displaced supercells, with Born charges found by perturbation theory with r²SCAN.", "The strongest bonds set the cubic forces' share, which says little of a loosely held atom.", "The carriers' medians are weighted by the heat that each mode carries, and that of the free path needn't be the product of the other two. These medians follow whichever modes still carry the heat, so more scattering can raise them.", "Branches are counted from the lowest at each wavevector.", "The phonons' mesh has 539 wavevectors, and a listed mode's share of the heat is that of all its equivalent wavevectors together. The modes nearest Γ also stand for the longer waves that the mesh misses, so their shares, and those of the lowest frequencies, depend on the mesh.", "Tunnelling between branches is in the conductivity, and is left out of the shares of the heat and of the medians.", "An element's sites are numbered in the order in which the structure lists them.", "Wavevectors q are in the reciprocal axes of the conventional cell.", "The values leave out spin–orbit coupling.", "The remaining notes are on the crystal's structure and ground state.", "The gap in r²SCAN+rVV10 is typically 20 to 30% too narrow, by our tests.", "With spin–orbit coupling a gap in r²SCAN+rVV10 is usually too narrow, so it needn't be nearer the real one than the gap without."], "structure": {"cell": {"a": 10.245, "c": 5.195}, "sites": [["Cs", "1a", 0, 0, 0], ["Cs", "3c", 0.3987, 0, 0.2852], ["Au", "6d", 0.1703, 0.7166, 0.7622], ["S", "2b", "1/3", "2/3", 0.9953], ["S", "3c", 0.7509, 0, 0.5215]], "relaxed_in": "r²SCAN+rVV10", "starting_structure": "a measured one from the Crystallography Open Database"}, "values": {"conductivity_W_per_m_K": 0.49, "conductivity_by_axis_W_per_m_K": {"a": 0.54, "b": 0.54, "c": 0.4}, "isotopically_pure_conductivity_W_per_m_K": 0.49, "conductivity_in_100_nm_grains_W_per_m_K": 0.44, "conductivity_by_axis_within_one_100_nm_grain_W_per_m_K": {"a": 0.49, "b": 0.49, "c": 0.34}, "frequency_below_which_heat_is_carried_in_100_nm_grains_cm-1": {"50%": 20, "90%": 46}, "percent_of_heat_by_the_lowest_three_branches_in_100_nm_grains": 67, "lattice_thermal_diffusivity_mm2_per_s": 0.4, "isochoric_heat_capacity_MJ_per_m3_K": 1.24, "heat_carriers": {"median_free_path_nm": 10, "median_speed_km_per_s": 1.1, "median_lifetime_ps": 8.8, "percent_of_heat_capacity_that_carries_half_the_heat": 1.5}, "frequency_below_which_heat_is_carried_cm-1": {"50%": 18, "90%": 40}, "percent_of_heat_by_frequency_cm-1": {"0 to 10": 19, "10 to 20": 37, "20 to 30": 25, "30 to 40": 9, "40 to 50": 3, "50 to 60": 3, "over 60": 4}, "percent_of_heat_by_branch": {"1": 26, "2": 24, "3": 20, "4": 5, "5": 5, "6": 4, "7 to 45": 15}, "modes_that_carry_the_most_heat": [{"branch": 2, "at": "q = (1/7, 0, 1/11)", "equivalent_wavevectors": 12, "frequency_cm-1": 9, "speed_km_per_s": 1.6, "lifetime_ps": 22, "percent_of_heat": 4.5}, {"branch": 1, "at": "q = (1/7, 0, 1/11)", "equivalent_wavevectors": 12, "frequency_cm-1": 6, "speed_km_per_s": 0.85, "lifetime_ps": 67, "percent_of_heat": 3.9}, {"branch": 3, "at": "q = (1/7, 0, 0)", "equivalent_wavevectors": 6, "frequency_cm-1": 11, "speed_km_per_s": 2.0, "lifetime_ps": 23, "percent_of_heat": 3.9}, {"branch": 3, "at": "q = (1/7, 0, 1/11)", "equivalent_wavevectors": 12, "frequency_cm-1": 17, "speed_km_per_s": 2.1, "lifetime_ps": 11, "percent_of_heat": 3.6}, {"branch": 3, "at": "q = (0, 0, 1/11)", "equivalent_wavevectors": 2, "frequency_cm-1": 10, "speed_km_per_s": 1.6, "lifetime_ps": 49, "percent_of_heat": 2.3}, {"branch": 1, "at": "q = (1/7, 0, 0)", "equivalent_wavevectors": 6, "frequency_cm-1": 5, "speed_km_per_s": 0.85, "lifetime_ps": 72, "percent_of_heat": 2.2}, {"branch": 1, "at": "q = (1/7, 0, 2/11)", "equivalent_wavevectors": 12, "frequency_cm-1": 11, "speed_km_per_s": 1.2, "lifetime_ps": 24, "percent_of_heat": 2.1}, {"branch": 2, "at": "q = (1/7, 0, 0)", "equivalent_wavevectors": 6, "frequency_cm-1": 8, "speed_km_per_s": 1.5, "lifetime_ps": 22, "percent_of_heat": 1.9}], "heat_capacity_weighted_anharmonic_linewidth_percent_of_frequency": 3.8, "that_linewidth_without_four_phonon_scattering_percent": 2.3, "cubic_forces_at_classical_thermal_displacements_percent_of_harmonic": 23, "four_phonon_percent_of_heat_carrying_phonons_scattering": 14, "tunnelling_percent_of_conductivity": 22}, "ground_state": {"method": "r²SCAN+rVV10", "program": "dft", "energy_above_hull_meV_per_atom": 0, "magnetic_order": "none"}, "notes_on_the_results": {"notes": ["The conductivity would be 14% higher without four-phonon scattering, and 1% higher in the relaxation-time approximation.", "Our own correction for the longest sound waves, which phono3py's mesh samples poorly, gives 8% of the conductivity.", "The grains' walls are taken to scatter every phonon. The conductivity in grains includes 0.11 W/(m K) of tunnelling, which was calculated again with the walls' scattering added to the modes' widths. The values by axis within one grain include tunnelling.", "Tunnelling isn't calculated again for the mean values without four-phonon scattering and with one isotope of each element, but is held at 0.11 W/(m K).", "By the fitted force constants, the lowest optical mode at Γ is 29 cm⁻¹, with 48% of its kinetic energy on Cs (28% on Cs1 and 20% on Cs2), 41% on Au and 11% on S; and the lowest mode of the waves that double the cell, at M, is 14 cm⁻¹, with 70% of its kinetic energy on Au and 20% on Cs (20% on Cs2). Under 40 cm⁻¹ the fit can be off by tens of cm⁻¹, and can hide a weak instability. A mode can be low because its atoms are heavy, so these shares needn't show which atom is held most loosely.", "A separate calculation of its harmonic spectrum, by frozen waves, found no imaginary mode at its own wavevectors."]}, "run_times": {"this_property": ["Drawing of randomly displaced supercells: 1 s on 4 vCPUs (AMD EPYC).", "r²SCAN+rVV10 single point, 96 runs: from 11 s (45 atoms, 4 k-points) to 45 s (75 atoms, 9 k-points) on 16 vCPUs (AMD EPYC), summing to 36 min.", "r²SCAN DFPT permittivity and Born charges with their ground state (15 atoms, 54 k-points, further k-points of its own for the field's response): 42 s on 16 vCPUs (AMD EPYC).", "phono3py and FourPhonon, phonon Boltzmann transport with three-phonon scattering and randomly sampled four-phonon processes, after a fit of force constants to given forces (15 atoms, 539 three-phonon q-points): 4.2 min on 16 vCPUs (AMD EPYC).", "Together these used 11 vCPU-hours."]}}